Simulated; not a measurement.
{"formula": "Cu3SbS3", "space_group": "P2_1/c", "property": "Mössbauer parameters", "of": {"nucleus": "121Sb"}, "method": {"name": "r²SCAN", "program": "dft", "known_error": "In our tests its isomer shifts missed 16 measured ones by 0.5 mm/s on average, and its quadrupole couplings missed 83 measured ones of various elements, three of them Sb's, by 10% in the median."}, "notes": ["The parameters are for atoms at rest. Velocities are for the γ ray of 37.13 keV. The coupling is eQVzz, for the ground level's tabulated quadrupole moment Q of −543 mb (Stone, IAEA, INDC(NDS)-0833, 2021). A site's number counts its element's sites in the structure's order.", "The isomer shift is against InSb, from the density at the nucleus by a straight line that is fitted to the measured shifts of 16 sites. In our tests that line put InSb itself at +0.47 mm/s, and not at zero. How well it ranks similar crystals hasn't been tested.", "Spin–orbit coupling is left out, which can move the gradients at and beside Sb. In our tests it moved some heavy elements' by next to nothing, and Bi's in Bi₂Se₃ by over half.", "The remaining notes are on the crystal's structure and ground state.", "r²SCAN puts Cu's and Ag's filled d levels too high, so such a compound's gap is typically 0.6 to 1.1 eV too narrow, and can close."], "values": {"sites": {"Sb1": {"isomer_shift_mm_per_s": -4.73, "quadrupole_coupling_mm_per_s": 10.84, "Vzz_1e21_V_per_m2": -24.7, "asymmetry": 0.16, "Vzz_axis": "at 54° to its shortest bond (to S)"}, "Sb2": {"isomer_shift_mm_per_s": -4.8, "quadrupole_coupling_mm_per_s": 10.73, "Vzz_1e21_V_per_m2": -24.5, "asymmetry": 0.09, "Vzz_axis": "at 56° to its shortest bond (to S)"}}, "mean_isomer_shift_mm_per_s": -4.76}, "structure": {"cell": {"a": 7.771, "b": 10.202, "c": 13.441, "beta": 90.21}, "sites": [["Cu", "4e", 0.0541, 0.0477, 0.14], ["Cu", "4e", 0.1556, 0.5933, 0.7979], ["Cu", "4e", 0.2243, 0.1029, 0.575], ["Cu", "4e", 0.3046, 0.6064, 0.3273], ["Cu", "4e", 0.3388, 0.1038, 0.0474], ["Cu", "4e", 0.4376, 0.5339, 0.9006], ["Sb", "4e", 0.2138, 0.7466, 0.0546], ["Sb", "4e", 0.2867, 0.2425, 0.8028], ["S", "4e", 0.0568, 0.2365, 0.6713], ["S", "4e", 0.1807, 0.0741, 0.41], ["S", "4e", 0.1832, 0.0644, 0.9098], ["S", "4e", 0.3097, 0.5669, 0.6584], ["S", "4e", 0.3294, 0.5709, 0.1634], ["S", "4e", 0.4477, 0.7529, 0.9264]], "relaxed_in": "r²SCAN", "starting_structure": "a calculated one from the Materials Project"}, "ground_state": {"method": "r²SCAN", "program": "dft", "energy_above_hull_meV_per_atom": 44, "magnetic_order": "none"}, "notes_on_the_results": {"notes": ["By Löwdin's projections, Sb1's valence shell holds 1.83 s and 2.49 p electrons, of which the p orbital along the axis of Vzz holds 1.01 electrons, and the two across it 0.74 each on average; Sb2's valence shell holds 1.83 s and 2.49 p electrons, of which the p orbital along the axis of Vzz holds 1.01 electrons, and the two across it 0.74 each on average. These counts move charge from anions to cations, so they compare only between sites with like neighbours, and to about 0.03 electron. In our tests such counts followed large changes of a gradient, but not always those of about 10%. In a few test crystals an s electron was worth about −19 mm/s of shift, and a p electron +1."]}, "run_times": {"this_property": ["r²SCAN single point with electric field gradients (56 atoms, 40 k-points): 80 s on 16 vCPUs (AMD EPYC).", "r²SCAN single point (56 atoms, 40 k-points): 2.3 min on 16 vCPUs (AMD EPYC).", "Together these used 58 vCPU-minutes."]}}